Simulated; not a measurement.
{"material": "amorphous Mg₀.₇Al₀.₃O₁.₁₅ on 4H-SiC", "family": "amorphous insulators on GaN and silicon carbide", "design": {"channel": "4H-SiC", "host": "Mg", "guest": "Al", "share": 0.3, "nitrogen": 0}, "what": "one periodic stack of partly crystallised Mg₀.₇Al₀.₃O₁.₁₅ and 4H-SiC(0001), with two interfaces", "formula": "Al16Mg38C120H24O74Si120", "method": "Quenched from the melt with the learned potential PET-MAD, and partly relaxed in r²SCAN with the channel's inner planes held. The barriers use this stack's line-up, HSE06 edges for the channel, and dielectric-dependent PBE0 edges for the vibrating glass. The channel is two mirrored halves, whose backs are capped with hydrogen and face each other across a gap.", "check_against_measurements": {"summary": "Barriers for holes were compared with 18 photoemission values from three groups, mostly of simple oxides on GaN. A change of insulator within one group's values was 0.63 eV off, against 1.03 eV for predicting no change, but among the metal oxides alone it was hardly better than predicting no change. Barriers for electrons failed the same check (1.6 eV off, no better than no change), and oxynitrides, the interface's own dipole and the other properties are unchecked.", "properties": {"barrier for holes": {"bar": "missed, with an error in a change of 0.63 eV, where 0.5 was allowed and predicting no change gives 1.03", "least_change_taken_as_resolved": "0.65 eV"}}, "failed": {"barrier for electrons": "an error in a change of 1.63 eV, against a bar of 0.50 and 1.60 for predicting no change"}}, "known_limit": "Against 12 measured cases on GaN and SiC, ten of this method's conduction edges were within about 0.8 eV, as often high as low. MgO's was about 3 eV too low, and that of an oxide of Al and Ti 1.5 eV too high. So a change in the barrier for electrons between insulators was no better than predicting none.", "caveats": ["By our own rule, a cell is partly crystallised if its cations' strongest Bragg peak is over half a perfect crystal's. Glassy ones have 0.15 to 0.4 of it, and some lie between.", "The hybrid's gaps of these glasses can miss those of real films by about 2 eV either way. Silica's is 9.9 eV against a measured 8.9 (Afanas'ev and Stesmans, 2000), and MgO's barriers on GaN are 2.3 eV for holes and 0.1 for electrons, against a measured 1.2 and 2.8 (Supardan and colleagues, 2019)."], "why_null": "On GaN, this method put the conduction edge about 3 eV too low for MgO, and 1.5 eV too high for an oxide of Al and Ti, so it gives no barrier for electrons for insulators like those.", "quench_ps": 13.8, "partly_crystallised": true, "strongest_bragg_peak_of_the_cations": 0.526, "barriers_ev": {"electrons": null, "holes": 3.385}, "r2scan_gap_at_one_k_point_ev": 2.064, "largest_force_left_ev_angstrom": 0.066, "structure_from_learned_potential": {"lattice_angstrom": [[9.228, 5.328, 0.0], [-9.228, 5.328, 0.0], [0.0, 0.0, 45.265]], "sites_fractional": [["Si", 0.0, 0.5041, 0.6058], ["Si", 0.1681, 0.8369, 0.6051], ["Si", 0.0005, 0.0028, 0.606], ["Si", 0.165, 0.3353, 0.6072], ["Si", 0.3338, 0.669, 0.6057], ["Si", 0.3327, 0.1687, 0.6058], ["Si", 0.5035, 0.505, 0.6057], ["Si", 0.6701, 0.8376, 0.6051], ["Si", 0.5011, 0.0043, 0.6054], ["Si", 0.6677, 0.3406, 0.6057], ["Si", 0.8335, 0.6708, 0.6049], ["Si", 0.8344, 0.1721, 0.6062], ["C", 0.1675, 0.6693, 0.5918], ["C", 0.3343, 0.0025, 0.5914], ["C", 0.166, 0.1692, 0.5924], ["C", 0.3339, 0.5017, 0.5927], ["C", 0.5017, 0.8363, 0.5921], ["C", 0.5, 0.3364, 0.592], ["C", 0.6686, 0.6711, 0.591], ["C", 0.8352, 0.005, 0.592], ["C", 0.6677, 0.1721, 0.5923], ["C", 0.8341, 0.5045, 0.5917], ["C", 0.0007, 0.8364, 0.5918], ["C", 0.0001, 0.3372, 0.592], ["Si", 0.1668, 0.6669, 0.5499], ["Si", 0.3335, 0.0003, 0.5498], ["Si", 0.1663, 0.1671, 0.5502], ["Si", 0.3332, 0.4999, 0.5503], ["Si", 0.5002, 0.8337, 0.55], ["Si", 0.4998, 0.3337, 0.55], ["Si", 0.6669, 0.6674, 0.5495], ["Si", 0.8339, 0.0011, 0.55], ["Si", 0.6669, 0.1678, 0.5501], ["Si", 0.8334, 0.5006, 0.5498], ["Si", 0.0, 0.8339, 0.5498], ["Si", 1.0, 0.3339, 0.5501], ["C", 0.1667, 0.5, 0.536], ["C", 0.3333, 0.8333, 0.536], ["C", 0.1667, 1.0, 0.536], ["C", 0.3333, 0.3333, 0.536], ["C", 0.5, 0.6667, 0.536], ["C", 0.5, 0.1667, 0.536], ["C", 0.6667, 0.5, 0.536], ["C", 0.8333, 0.8333, 0.536], ["C", 0.6667, 1.0, 0.536], ["C", 0.8333, 0.3333, 0.536], ["C", 0.0, 0.6667, 0.536], ["C", 0.0, 0.1667, 0.536], ["Si", 0.1667, 0.5, 0.4942], ["Si", 0.3333, 0.8333, 0.4942], ["Si", 0.1667, 1.0, 0.4942], ["Si", 0.3333, 0.3333, 0.4942], ["Si", 0.5, 0.6667, 0.4942], ["Si", 0.5, 0.1667, 0.4942], ["Si", 0.6667, 0.5, 0.4942], ["Si", 0.8333, 0.8333, 0.4942], ["Si", 0.6667, 1.0, 0.4942], ["Si", 0.8333, 0.3333, 0.4942], ["Si", 0.0, 0.6667, 0.4942], ["Si", 0.0, 0.1667, 0.4942], ["C", 0.1667, 0.6667, 0.4802], ["C", 0.3333, 0.0, 0.4802], ["C", 0.1667, 0.1667, 0.4802], ["C", 0.3333, 0.5, 0.4802], ["C", 0.5, 0.8333, 0.4802], ["C", 0.5, 0.3333, 0.4802], ["C", 0.6667, 0.6667, 0.4802], ["C", 0.8333, 0.0, 0.4802], ["C", 0.6667, 0.1667, 0.4802], ["C", 0.8333, 0.5, 0.4802], ["C", 0.0, 0.8333, 0.4802], ["C", 0.0, 0.3333, 0.4802], ["Si", 0.1667, 0.6667, 0.4385], ["Si", 0.3333, 0.0, 0.4385], ["Si", 0.1667, 0.1667, 0.4385], ["Si", 0.3333, 0.5, 0.4385], ["Si", 0.5, 0.8333, 0.4385], ["Si", 0.5, 0.3333, 0.4385], ["Si", 0.6667, 0.6667, 0.4385], ["Si", 0.8333, 0.0, 0.4385], ["Si", 0.6667, 0.1667, 0.4385], ["Si", 0.8333, 0.5, 0.4385], ["Si", 0.0, 0.8333, 0.4385], ["Si", 0.0, 0.3333, 0.4385], ["C", 1.0, 0.5, 0.4248], ["C", 0.1667, 0.8333, 0.4248], ["C", 0.0, 0.0, 0.4248], ["C", 0.1667, 0.3333, 0.4248], ["C", 0.3333, 0.6667, 0.4248], ["C", 0.3333, 0.1667, 0.4248], ["C", 0.5, 0.5, 0.4248], ["C", 0.6667, 0.8333, 0.4248], ["C", 0.5, 1.0, 0.4248], ["C", 0.6667, 0.3333, 0.4248], ["C", 0.8333, 0.6667, 0.4248], ["C", 0.8333, 0.1667, 0.4248], ["Si", 1.0, 0.5, 0.3829], ["Si", 0.1667, 0.8333, 0.3829], ["Si", 0.0, 0.0, 0.3829], ["Si", 0.1667, 0.3333, 0.3829], ["Si", 0.3333, 0.6667, 0.3829], ["Si", 0.3333, 0.1667, 0.3829], ["Si", 0.5, 0.5, 0.3829], ["Si", 0.6667, 0.8333, 0.3829], ["Si", 0.5, 1.0, 0.3829], ["Si", 0.6667, 0.3333, 0.3829], ["Si", 0.8333, 0.6667, 0.3829], ["Si", 0.8333, 0.1667, 0.3829], ["C", 0.1667, 0.6667, 0.369], ["C", 0.3333, 0.0, 0.369], ["C", 0.1667, 0.1667, 0.369], ["C", 0.3333, 0.5, 0.369], ["C", 0.5, 0.8333, 0.369], ["C", 0.5, 0.3333, 0.369], ["C", 0.6667, 0.6667, 0.369], ["C", 0.8333, 0.0, 0.369], ["C", 0.6667, 0.1667, 0.369], ["C", 0.8333, 0.5, 0.369], ["C", 0.0, 0.8333, 0.369], ["C", 0.0, 0.3333, 0.369], ["H", 0.1667, 0.6667, 0.3453], ["H", 0.3333, 0.0, 0.3453], ["H", 0.1667, 0.1667, 0.3453], ["H", 0.3333, 0.5, 0.3453], ["H", 0.5, 0.8333, 0.3453], ["H", 0.5, 0.3333, 0.3453], ["H", 0.6667, 0.6667, 0.3453], ["H", 0.8333, 0.0, 0.3453], ["H", 0.6667, 0.1667, 0.3453], ["H", 0.8333, 0.5, 0.3453], ["H", 0.0, 0.8333, 0.3453], ["H", 0.0, 0.3333, 0.3453], ["Si", 0.0101, 0.5087, 0.0015], ["Si", 0.1624, 0.8339, 0.001], ["Si", 0.002, 0.0032, 0.9979], ["Si", 0.1679, 0.3348, 0.9991], ["Si", 0.3376, 0.6741, 0.001], ["Si", 0.3357, 0.1647, 0.9978], ["Si", 0.4957, 0.4964, 0.9972], ["Si", 0.6672, 0.8342, 0.9999], ["Si", 0.5052, 0.0064, 0.9998], ["Si", 0.6683, 0.3322, 0.0004], ["Si", 0.8296, 0.6689, 0.9982], ["Si", 0.836, 0.1728, 0.0011], ["C", 0.1713, 0.6722, 0.0155], ["C", 0.3348, 0.0008, 0.013], ["C", 0.1705, 0.1685, 0.0125], ["C", 0.3342, 0.5027, 0.0129], ["C", 0.5043, 0.839, 0.0139], ["C", 0.5004, 0.3331, 0.0125], ["C", 0.6627, 0.6649, 0.0127], ["C", 0.8345, 0.0028, 0.0133], ["C", 0.6687, 0.169, 0.015], ["C", 0.8366, 0.5036, 0.0128], ["C", 0.996, 0.8345, 0.0134], ["C", 0.0037, 0.3377, 0.014], ["Si", 0.1674, 0.6675, 0.0564], ["Si", 0.3337, 0.0006, 0.0553], ["Si", 0.1676, 0.1668, 0.0548], ["Si", 0.3337, 0.5003, 0.0551], ["Si", 0.501, 0.8346, 0.0557], ["Si", 0.4995, 0.3333, 0.0549], ["Si", 0.6658, 0.666, 0.055], ["Si", 0.8336, 0.0002, 0.0552], ["Si", 0.6667, 0.1667, 0.0561], ["Si", 0.8339, 0.501, 0.0552], ["Si", 0.9987, 0.8335, 0.0552], ["Si", 0.0009, 0.334, 0.0558], ["C", 0.1667, 0.5, 0.0694], ["C", 0.3333, 0.8333, 0.0694], ["C", 0.1667, 1.0, 0.0694], ["C", 0.3333, 0.3333, 0.0694], ["C", 0.5, 0.6667, 0.0694], ["C", 0.5, 0.1667, 0.0694], ["C", 0.6667, 0.5, 0.0694], ["C", 0.8333, 0.8333, 0.0694], ["C", 0.6667, 1.0, 0.0694], ["C", 0.8333, 0.3333, 0.0694], ["C", 0.0, 0.6667, 0.0694], ["C", 0.0, 0.1667, 0.0694], ["Si", 0.1667, 0.5, 0.1113], ["Si", 0.3333, 0.8333, 0.1113], ["Si", 0.1667, 1.0, 0.1113], ["Si", 0.3333, 0.3333, 0.1113], ["Si", 0.5, 0.6667, 0.1113], ["Si", 0.5, 0.1667, 0.1113], ["Si", 0.6667, 0.5, 0.1113], ["Si", 0.8333, 0.8333, 0.1113], ["Si", 0.6667, 1.0, 0.1113], ["Si", 0.8333, 0.3333, 0.1113], ["Si", 0.0, 0.6667, 0.1113], ["Si", 0.0, 0.1667, 0.1113], ["C", 0.1667, 0.6667, 0.1252], ["C", 0.3333, 0.0, 0.1252], ["C", 0.1667, 0.1667, 0.1252], ["C", 0.3333, 0.5, 0.1252], ["C", 0.5, 0.8333, 0.1252], ["C", 0.5, 0.3333, 0.1252], ["C", 0.6667, 0.6667, 0.1252], ["C", 0.8333, 0.0, 0.1252], ["C", 0.6667, 0.1667, 0.1252], ["C", 0.8333, 0.5, 0.1252], ["C", 0.0, 0.8333, 0.1252], ["C", 0.0, 0.3333, 0.1252], ["Si", 0.1667, 0.6667, 0.1669], ["Si", 0.3333, 0.0, 0.1669], ["Si", 0.1667, 0.1667, 0.1669], ["Si", 0.3333, 0.5, 0.1669], ["Si", 0.5, 0.8333, 0.1669], ["Si", 0.5, 0.3333, 0.1669], ["Si", 0.6667, 0.6667, 0.1669], ["Si", 0.8333, 0.0, 0.1669], ["Si", 0.6667, 0.1667, 0.1669], ["Si", 0.8333, 0.5, 0.1669], ["Si", 0.0, 0.8333, 0.1669], ["Si", 0.0, 0.3333, 0.1669], ["C", 1.0, 0.5, 0.1807], ["C", 0.1667, 0.8333, 0.1807], ["C", 0.0, 0.0, 0.1807], ["C", 0.1667, 0.3333, 0.1807], ["C", 0.3333, 0.6667, 0.1807], ["C", 0.3333, 0.1667, 0.1807], ["C", 0.5, 0.5, 0.1807], ["C", 0.6667, 0.8333, 0.1807], ["C", 0.5, 1.0, 0.1807], ["C", 0.6667, 0.3333, 0.1807], ["C", 0.8333, 0.6667, 0.1807], ["C", 0.8333, 0.1667, 0.1807], ["Si", 1.0, 0.5, 0.2225], ["Si", 0.1667, 0.8333, 0.2225], ["Si", 0.0, 0.0, 0.2225], ["Si", 0.1667, 0.3333, 0.2225], ["Si", 0.3333, 0.6667, 0.2225], ["Si", 0.3333, 0.1667, 0.2225], ["Si", 0.5, 0.5, 0.2225], ["Si", 0.6667, 0.8333, 0.2225], ["Si", 0.5, 1.0, 0.2225], ["Si", 0.6667, 0.3333, 0.2225], ["Si", 0.8333, 0.6667, 0.2225], ["Si", 0.8333, 0.1667, 0.2225], ["C", 0.1667, 0.6667, 0.2364], ["C", 0.3333, 0.0, 0.2364], ["C", 0.1667, 0.1667, 0.2364], ["C", 0.3333, 0.5, 0.2364], ["C", 0.5, 0.8333, 0.2364], ["C", 0.5, 0.3333, 0.2364], ["C", 0.6667, 0.6667, 0.2364], ["C", 0.8333, 0.0, 0.2364], ["C", 0.6667, 0.1667, 0.2364], ["C", 0.8333, 0.5, 0.2364], ["C", 0.0, 0.8333, 0.2364], ["C", 0.0, 0.3333, 0.2364], ["H", 0.1667, 0.6667, 0.2601], ["H", 0.3333, 0.0, 0.2601], ["H", 0.1667, 0.1667, 0.2601], ["H", 0.3333, 0.5, 0.2601], ["H", 0.5, 0.8333, 0.2601], ["H", 0.5, 0.3333, 0.2601], ["H", 0.6667, 0.6667, 0.2601], ["H", 0.8333, 0.0, 0.2601], ["H", 0.6667, 0.1667, 0.2601], ["H", 0.8333, 0.5, 0.2601], ["H", 0.0, 0.8333, 0.2601], ["H", 0.0, 0.3333, 0.2601], ["Mg", 0.6845, 0.1561, 0.77], ["O", 0.9895, 0.3578, 0.6924], ["Mg", 0.1752, 0.773, 0.8898], ["O", 0.154, 0.8389, 0.8039], ["Mg", 0.1845, 0.8485, 0.7206], ["O", 0.3313, 0.9923, 0.692], ["Mg", 0.8334, 0.6949, 0.7204], ["Mg", 0.1717, 0.7068, 0.7768], ["O", 0.3529, 0.1983, 0.8421], ["O", 0.9688, 0.622, 0.878], ["O", 0.3073, 0.1493, 0.903], ["O", 0.5066, 0.8407, 0.6911], ["O", 0.8402, 0.9927, 0.6893], ["O", 0.9956, 0.0075, 0.9626], ["O", 0.5033, 0.6993, 0.7476], ["Al", 0.7721, 0.8168, 0.7799], ["O", 0.3702, 0.616, 0.8596], ["O", 0.2065, 0.3822, 0.9038], ["Mg", 0.8232, 0.3327, 0.6676], ["O", 0.1729, 0.6083, 0.9126], ["O", 0.7075, 0.0351, 0.919], ["Mg", 0.6414, 0.3421, 0.7173], ["O", 0.8613, 0.3673, 0.921], ["O", 0.334, 0.671, 0.6422], ["O", 0.524, 0.0269, 0.9631], ["O", 0.719, 0.4153, 0.868], ["O", 0.7024, 0.9336, 0.8541], ["Al", 0.3235, 0.5503, 0.8227], ["Mg", 0.0954, 0.9618, 0.7848], ["Mg", 0.2971, 0.3009, 0.9374], ["O", 0.6164, 0.9882, 0.7461], ["Al", 0.648, 0.9961, 0.8208], ["O", 0.9835, 0.6246, 0.7502], ["O", 0.6715, 0.3564, 0.6425], ["Mg", 0.6323, 0.6512, 0.9386], ["Mg", 0.0038, 0.7046, 0.8314], ["O", 0.2117, 0.9163, 0.8606], ["O", 0.9946, 0.9926, 0.6429], ["Mg", 0.3526, 0.6773, 0.7182], ["O", 0.6061, 0.1259, 0.8467], ["O", 0.9907, 0.8401, 0.6906], ["Mg", 0.7134, 0.0957, 0.8792], ["O", 0.4174, 0.3707, 0.7392], ["Al", 0.881, 0.4289, 0.885], ["Mg", 0.0854, 0.2837, 0.8688], ["O", 0.8301, 0.1735, 0.6427], ["O", 0.1668, 0.8374, 0.6416], ["O", 0.3424, 0.7006, 0.9649], ["O", 0.6812, 0.8411, 0.6419], ["O", 0.1608, 0.6725, 0.6943], ["O", 0.0342, 0.5328, 0.9646], ["O", 0.339, 0.5186, 0.6928], ["O", 0.8069, 0.6507, 0.9619], ["O", 0.497, 0.9777, 0.7983], ["Al", 0.2153, 0.0802, 0.8693], ["O", 0.8391, 0.7269, 0.8427], ["O", 0.6965, 0.6557, 0.8967], ["O", 0.9074, 0.301, 0.8655], ["O", 0.9958, 0.5092, 0.6422], ["Mg", 0.1653, 0.5, 0.6676], ["O", 0.6346, 0.8432, 0.7965], ["O", 0.3414, 0.159, 0.9609], ["Al", 0.8281, 0.5243, 0.7748], ["Mg", 0.2547, 0.1857, 0.7464], ["Mg", 0.0584, 0.3963, 0.937], ["Mg", 0.9978, 0.9979, 0.7177], ["Mg", 0.88, 0.9218, 0.8444], ["O", 0.691, 0.6863, 0.6879], ["O", 0.6417, 0.1806, 0.6936], ["Mg", 0.503, 0.6701, 0.6663], ["Mg", 0.8432, 0.4989, 0.9498], ["Mg", 0.5093, 0.5355, 0.7664], ["O", 0.5152, 0.365, 0.6872], ["O", 0.1404, 0.9791, 0.7439], ["O", 0.8967, 0.5111, 0.8094], ["O", 0.4816, 0.483, 0.9609], ["O", 0.3298, 0.1596, 0.6416], ["O", 0.1648, 0.3358, 0.963], ["O", 0.3117, 0.6654, 0.7971], ["O", 0.1922, 0.1811, 0.7883], ["O", 0.1524, 0.3342, 0.6429], ["O", 0.7317, 0.6259, 0.773], ["Al", 0.6642, 0.516, 0.6662], ["O", 0.428, 0.4742, 0.8071], ["Al", 0.6922, 0.1839, 0.9403], ["Mg", 0.9867, 0.5094, 0.7155], ["O", 0.3234, 0.8117, 0.7461], ["Al", 0.3837, 0.0726, 0.93], ["Al", 0.4818, 0.83, 0.7716], ["O", 0.1812, 0.1932, 0.7019], ["Mg", 0.3334, 0.8374, 0.6648], ["O", 0.8126, 0.5142, 0.6944], ["Al", 0.8371, 0.8454, 0.6659], ["Mg", 0.3444, 0.9708, 0.8248], ["Mg", 0.6716, 0.0088, 0.6661], ["Al", 0.7875, 0.6083, 0.8721], ["O", 0.479, 0.695, 0.913], ["Mg", 0.7956, 0.3154, 0.83], ["O", 0.7198, 0.3496, 0.7579], ["O", 0.1494, 0.8208, 0.9655], ["Mg", 0.0031, 0.1716, 0.8036], ["O", 0.9217, 0.9527, 0.8013], ["Mg", 0.0034, 0.6783, 0.6653], ["Mg", 0.5867, 0.7402, 0.8757], ["O", 0.6638, 0.8319, 0.9629], ["Mg", 0.4902, 0.1757, 0.666], ["Mg", 0.5277, 0.2315, 0.873], ["Mg", 0.8346, 0.0103, 0.9465], ["Al", 0.3578, 0.3675, 0.7014], ["Mg", 0.5143, 0.8613, 0.9383], ["O", 0.5602, 0.1708, 0.9126], ["Mg", 0.1772, 0.0114, 0.667], ["Mg", 0.4951, 0.9965, 0.7148], ["O", 0.3172, 0.8823, 0.9215], ["O", 0.8314, 0.8638, 0.7429], ["Mg", 0.0031, 0.1951, 0.6723], ["O", 0.6805, 0.322, 0.9644], ["O", 0.8073, 0.1628, 0.8044], ["O", 0.0561, 0.0871, 0.8616], ["O", 0.5274, 0.5238, 0.6415], ["O", 0.8301, 0.6738, 0.6423], ["Al", 0.3103, 0.5725, 0.8978], ["Mg", 0.6687, 0.8614, 0.721], ["Al", 0.3022, 0.2948, 0.817], ["O", 0.5034, 0.0064, 0.6418], ["O", 0.1738, 0.3548, 0.8288], ["O", 0.8369, 0.183, 0.9646], ["Al", 0.2082, 0.719, 0.9463]]}, "structure_after_r2scan": {"lattice_angstrom": [[9.228, 5.328, 0.0], [-9.228, 5.328, 0.0], [0.0, 0.0, 45.265]], "sites_fractional": [["Si", 0.9988, 0.5004, 0.6057], ["Si", 0.1669, 0.8335, 0.6052], ["Si", 0.9991, 0.9992, 0.606], ["Si", 0.1638, 0.3315, 0.607], ["Si", 0.3326, 0.6654, 0.6056], ["Si", 0.3314, 0.1653, 0.606], ["Si", 0.5019, 0.5011, 0.6055], ["Si", 0.6687, 0.8338, 0.6051], ["Si", 0.4998, 0.0006, 0.6054], ["Si", 0.6663, 0.337, 0.6056], ["Si", 0.832, 0.6673, 0.6048], ["Si", 0.8332, 0.1683, 0.6061], ["C", 0.1665, 0.6664, 0.5918], ["C", 0.3332, 0.9996, 0.5915], ["C", 0.165, 0.1659, 0.5924], ["C", 0.3328, 0.4986, 0.5926], ["C", 0.5007, 0.8332, 0.5922], ["C", 0.4987, 0.3331, 0.592], ["C", 0.6673, 0.6678, 0.591], ["C", 0.834, 0.0017, 0.5921], ["C", 0.6666, 0.169, 0.5923], ["C", 0.833, 0.5015, 0.5917], ["C", 0.9996, 0.8334, 0.5919], ["C", 0.999, 0.334, 0.592], ["Si", 0.1666, 0.6664, 0.55], ["Si", 0.3333, 0.9998, 0.5499], ["Si", 0.1661, 0.1665, 0.5503], ["Si", 0.333, 0.4994, 0.5504], ["Si", 0.5, 0.8331, 0.5501], ["Si", 0.4996, 0.3331, 0.5501], ["Si", 0.6668, 0.6669, 0.5496], ["Si", 0.8337, 0.0005, 0.55], ["Si", 0.6667, 0.1673, 0.5502], ["Si", 0.8332, 0.5001, 0.5498], ["Si", 0.9999, 0.8333, 0.5499], ["Si", 0.9998, 0.3334, 0.5502], ["C", 0.1667, 0.5, 0.536], ["C", 0.3333, 0.8333, 0.536], ["C", 0.1667, 1.0, 0.536], ["C", 0.3333, 0.3333, 0.536], ["C", 0.5, 0.6667, 0.536], ["C", 0.5, 0.1667, 0.536], ["C", 0.6667, 0.5, 0.536], ["C", 0.8333, 0.8333, 0.536], ["C", 0.6667, 1.0, 0.536], ["C", 0.8333, 0.3333, 0.536], ["C", 0.0, 0.6667, 0.536], ["C", 0.0, 0.1667, 0.536], ["Si", 0.1667, 0.5, 0.4942], ["Si", 0.3333, 0.8333, 0.4942], ["Si", 0.1667, 1.0, 0.4942], ["Si", 0.3333, 0.3333, 0.4942], ["Si", 0.5, 0.6667, 0.4942], ["Si", 0.5, 0.1667, 0.4942], ["Si", 0.6667, 0.5, 0.4942], ["Si", 0.8333, 0.8333, 0.4942], ["Si", 0.6667, 1.0, 0.4942], ["Si", 0.8333, 0.3333, 0.4942], ["Si", 0.0, 0.6667, 0.4942], ["Si", 0.0, 0.1667, 0.4942], ["C", 0.1667, 0.6667, 0.4802], ["C", 0.3333, 0.0, 0.4802], ["C", 0.1667, 0.1667, 0.4802], ["C", 0.3333, 0.5, 0.4802], ["C", 0.5, 0.8333, 0.4802], ["C", 0.5, 0.3333, 0.4802], ["C", 0.6667, 0.6667, 0.4802], ["C", 0.8333, 0.0, 0.4802], ["C", 0.6667, 0.1667, 0.4802], ["C", 0.8333, 0.5, 0.4802], ["C", 0.0, 0.8333, 0.4802], ["C", 0.0, 0.3333, 0.4802], ["Si", 0.1667, 0.6667, 0.4385], ["Si", 0.3333, 0.0, 0.4385], ["Si", 0.1667, 0.1667, 0.4385], ["Si", 0.3333, 0.5, 0.4385], ["Si", 0.5, 0.8333, 0.4385], ["Si", 0.5, 0.3333, 0.4385], ["Si", 0.6667, 0.6667, 0.4385], ["Si", 0.8333, 0.0, 0.4385], ["Si", 0.6667, 0.1667, 0.4385], ["Si", 0.8333, 0.5, 0.4385], ["Si", 0.0, 0.8333, 0.4385], ["Si", 0.0, 0.3333, 0.4385], ["C", 1.0, 0.5, 0.4248], ["C", 0.1667, 0.8333, 0.4248], ["C", 0.0, 0.0, 0.4248], ["C", 0.1667, 0.3333, 0.4248], ["C", 0.3333, 0.6667, 0.4248], ["C", 0.3333, 0.1667, 0.4248], ["C", 0.5, 0.5, 0.4248], ["C", 0.6667, 0.8333, 0.4248], ["C", 0.5, 1.0, 0.4248], ["C", 0.6667, 0.3333, 0.4248], ["C", 0.8333, 0.6667, 0.4248], ["C", 0.8333, 0.1667, 0.4248], ["Si", 1.0, 0.5, 0.3829], ["Si", 0.1667, 0.8333, 0.3829], ["Si", 0.0, 0.0, 0.3829], ["Si", 0.1667, 0.3333, 0.3829], ["Si", 0.3333, 0.6667, 0.3829], ["Si", 0.3333, 0.1667, 0.3829], ["Si", 0.5, 0.5, 0.3829], ["Si", 0.6667, 0.8333, 0.3829], ["Si", 0.5, 1.0, 0.3829], ["Si", 0.6667, 0.3333, 0.3829], ["Si", 0.8333, 0.6667, 0.3829], ["Si", 0.8333, 0.1667, 0.3829], ["C", 0.1667, 0.6667, 0.369], ["C", 0.3333, 0.0, 0.369], ["C", 0.1667, 0.1667, 0.369], ["C", 0.3333, 0.5, 0.369], ["C", 0.5, 0.8333, 0.369], ["C", 0.5, 0.3333, 0.369], ["C", 0.6667, 0.6667, 0.369], ["C", 0.8333, 0.0, 0.369], ["C", 0.6667, 0.1667, 0.369], ["C", 0.8333, 0.5, 0.369], ["C", 0.0, 0.8333, 0.369], ["C", 0.0, 0.3333, 0.369], ["H", 0.1667, 0.6667, 0.3453], ["H", 0.3333, 0.0, 0.3453], ["H", 0.1667, 0.1667, 0.3453], ["H", 0.3333, 0.5, 0.3453], ["H", 0.5, 0.8333, 0.3453], ["H", 0.5, 0.3333, 0.3453], ["H", 0.6667, 0.6667, 0.3453], ["H", 0.8333, 0.0, 0.3453], ["H", 0.6667, 0.1667, 0.3453], ["H", 0.8333, 0.5, 0.3453], ["H", 0.0, 0.8333, 0.3453], ["H", 0.0, 0.3333, 0.3453], ["Si", 0.0081, 0.5057, 0.0016], ["Si", 0.1611, 0.831, 0.0008], ["Si", 0.0009, 0.0005, 0.9979], ["Si", 0.1665, 0.3323, 0.9994], ["Si", 0.3358, 0.6708, 0.0011], ["Si", 0.3342, 0.1618, 0.9979], ["Si", 0.4941, 0.4933, 0.9975], ["Si", 0.6651, 0.8304, 0.0], ["Si", 0.5032, 0.003, 1.0], ["Si", 0.6665, 0.3292, 0.0004], ["Si", 0.8284, 0.6659, 0.9983], ["Si", 0.8342, 0.1698, 0.0012], ["C", 0.1696, 0.6694, 0.0154], ["C", 0.3331, 0.9979, 0.0131], ["C", 0.1693, 0.1661, 0.0126], ["C", 0.3329, 0.5004, 0.013], ["C", 0.5026, 0.8361, 0.0139], ["C", 0.4993, 0.3305, 0.0125], ["C", 0.6619, 0.6624, 0.0128], ["C", 0.8331, 0.0001, 0.0131], ["C", 0.6671, 0.1663, 0.0149], ["C", 0.8349, 0.5008, 0.0128], ["C", 0.9954, 0.8323, 0.0133], ["C", 0.0019, 0.3351, 0.014], ["Si", 0.1672, 0.6671, 0.0563], ["Si", 0.3333, 0.9999, 0.0552], ["Si", 0.1674, 0.1663, 0.0548], ["Si", 0.3335, 0.4999, 0.0551], ["Si", 0.5007, 0.8341, 0.0557], ["Si", 0.4994, 0.3327, 0.0549], ["Si", 0.6656, 0.6656, 0.055], ["Si", 0.8332, 0.9997, 0.0552], ["Si", 0.6664, 0.1662, 0.0561], ["Si", 0.8336, 0.5004, 0.0552], ["Si", 0.9985, 0.8331, 0.0551], ["Si", 0.0006, 0.3336, 0.0557], ["C", 0.1667, 0.5, 0.0694], ["C", 0.3333, 0.8333, 0.0694], ["C", 0.1667, 1.0, 0.0694], ["C", 0.3333, 0.3333, 0.0694], ["C", 0.5, 0.6667, 0.0694], ["C", 0.5, 0.1667, 0.0694], ["C", 0.6667, 0.5, 0.0694], ["C", 0.8333, 0.8333, 0.0694], ["C", 0.6667, 1.0, 0.0694], ["C", 0.8333, 0.3333, 0.0694], ["C", 0.0, 0.6667, 0.0694], ["C", 0.0, 0.1667, 0.0694], ["Si", 0.1667, 0.5, 0.1113], ["Si", 0.3333, 0.8333, 0.1113], ["Si", 0.1667, 1.0, 0.1113], ["Si", 0.3333, 0.3333, 0.1113], ["Si", 0.5, 0.6667, 0.1113], ["Si", 0.5, 0.1667, 0.1113], ["Si", 0.6667, 0.5, 0.1113], ["Si", 0.8333, 0.8333, 0.1113], ["Si", 0.6667, 1.0, 0.1113], ["Si", 0.8333, 0.3333, 0.1113], ["Si", 0.0, 0.6667, 0.1113], ["Si", 0.0, 0.1667, 0.1113], ["C", 0.1667, 0.6667, 0.1252], ["C", 0.3333, 0.0, 0.1252], ["C", 0.1667, 0.1667, 0.1252], ["C", 0.3333, 0.5, 0.1252], ["C", 0.5, 0.8333, 0.1252], ["C", 0.5, 0.3333, 0.1252], ["C", 0.6667, 0.6667, 0.1252], ["C", 0.8333, 0.0, 0.1252], ["C", 0.6667, 0.1667, 0.1252], ["C", 0.8333, 0.5, 0.1252], ["C", 0.0, 0.8333, 0.1252], ["C", 0.0, 0.3333, 0.1252], ["Si", 0.1667, 0.6667, 0.1669], ["Si", 0.3333, 0.0, 0.1669], ["Si", 0.1667, 0.1667, 0.1669], ["Si", 0.3333, 0.5, 0.1669], ["Si", 0.5, 0.8333, 0.1669], ["Si", 0.5, 0.3333, 0.1669], ["Si", 0.6667, 0.6667, 0.1669], ["Si", 0.8333, 0.0, 0.1669], ["Si", 0.6667, 0.1667, 0.1669], ["Si", 0.8333, 0.5, 0.1669], ["Si", 0.0, 0.8333, 0.1669], ["Si", 0.0, 0.3333, 0.1669], ["C", 1.0, 0.5, 0.1807], ["C", 0.1667, 0.8333, 0.1807], ["C", 0.0, 0.0, 0.1807], ["C", 0.1667, 0.3333, 0.1807], ["C", 0.3333, 0.6667, 0.1807], ["C", 0.3333, 0.1667, 0.1807], ["C", 0.5, 0.5, 0.1807], ["C", 0.6667, 0.8333, 0.1807], ["C", 0.5, 1.0, 0.1807], ["C", 0.6667, 0.3333, 0.1807], ["C", 0.8333, 0.6667, 0.1807], ["C", 0.8333, 0.1667, 0.1807], ["Si", 1.0, 0.5, 0.2225], ["Si", 0.1667, 0.8333, 0.2225], ["Si", 0.0, 0.0, 0.2225], ["Si", 0.1667, 0.3333, 0.2225], ["Si", 0.3333, 0.6667, 0.2225], ["Si", 0.3333, 0.1667, 0.2225], ["Si", 0.5, 0.5, 0.2225], ["Si", 0.6667, 0.8333, 0.2225], ["Si", 0.5, 1.0, 0.2225], ["Si", 0.6667, 0.3333, 0.2225], ["Si", 0.8333, 0.6667, 0.2225], ["Si", 0.8333, 0.1667, 0.2225], ["C", 0.1667, 0.6667, 0.2364], ["C", 0.3333, 0.0, 0.2364], ["C", 0.1667, 0.1667, 0.2364], ["C", 0.3333, 0.5, 0.2364], ["C", 0.5, 0.8333, 0.2364], ["C", 0.5, 0.3333, 0.2364], ["C", 0.6667, 0.6667, 0.2364], ["C", 0.8333, 0.0, 0.2364], ["C", 0.6667, 0.1667, 0.2364], ["C", 0.8333, 0.5, 0.2364], ["C", 0.0, 0.8333, 0.2364], ["C", 0.0, 0.3333, 0.2364], ["H", 0.1667, 0.6667, 0.2601], ["H", 0.3333, 0.0, 0.2601], ["H", 0.1667, 0.1667, 0.2601], ["H", 0.3333, 0.5, 0.2601], ["H", 0.5, 0.8333, 0.2601], ["H", 0.5, 0.3333, 0.2601], ["H", 0.6667, 0.6667, 0.2601], ["H", 0.8333, 0.0, 0.2601], ["H", 0.6667, 0.1667, 0.2601], ["H", 0.8333, 0.5, 0.2601], ["H", 0.0, 0.8333, 0.2601], ["H", 0.0, 0.3333, 0.2601], ["Mg", 0.6775, 0.1397, 0.7707], ["O", 0.9879, 0.3488, 0.6924], ["Mg", 0.1689, 0.7597, 0.8902], ["O", 0.1458, 0.8208, 0.8037], ["Mg", 0.1836, 0.8396, 0.7202], ["O", 0.3299, 0.9854, 0.6922], ["Mg", 0.826, 0.6824, 0.7203], ["Mg", 0.1658, 0.6905, 0.7765], ["O", 0.3457, 0.1793, 0.8414], ["O", 0.9632, 0.6053, 0.8777], ["O", 0.3021, 0.1345, 0.9025], ["O", 0.503, 0.8314, 0.691], ["O", 0.8359, 0.9825, 0.6895], ["O", 0.9939, 0.0034, 0.9624], ["O", 0.4984, 0.6861, 0.7473], ["Al", 0.7646, 0.8007, 0.7798], ["O", 0.362, 0.5991, 0.8596], ["O", 0.2029, 0.3704, 0.9041], ["Mg", 0.8229, 0.3261, 0.667], ["O", 0.1689, 0.5971, 0.9131], ["O", 0.7036, 0.0267, 0.9193], ["Mg", 0.642, 0.3302, 0.7168], ["O", 0.8555, 0.356, 0.921], ["O", 0.3319, 0.6651, 0.6422], ["O", 0.5209, 0.0207, 0.9631], ["O", 0.7127, 0.3981, 0.868], ["O", 0.6957, 0.9155, 0.8542], ["Al", 0.3164, 0.5329, 0.8225], ["Mg", 0.0878, 0.9442, 0.7845], ["Mg", 0.2948, 0.2962, 0.9384], ["O", 0.6103, 0.9748, 0.7461], ["Al", 0.6405, 0.9781, 0.821], ["O", 0.9773, 0.6037, 0.7509], ["O", 0.6695, 0.3512, 0.6426], ["Mg", 0.6295, 0.6444, 0.9389], ["Mg", 0.9944, 0.6848, 0.831], ["O", 0.2036, 0.8992, 0.8603], ["O", 0.9917, 0.9866, 0.643], ["Mg", 0.3494, 0.667, 0.7179], ["O", 0.5998, 0.1075, 0.8472], ["O", 0.9855, 0.829, 0.6904], ["Mg", 0.7098, 0.0796, 0.8792], ["O", 0.4053, 0.358, 0.7393], ["Al", 0.8749, 0.4127, 0.8849], ["Mg", 0.0821, 0.2697, 0.8691], ["O", 0.8285, 0.167, 0.6427], ["O", 0.165, 0.8321, 0.6417], ["O", 0.3398, 0.6951, 0.965], ["O", 0.6786, 0.8345, 0.6419], ["O", 0.1584, 0.6648, 0.694], ["O", 0.0308, 0.5271, 0.9645], ["O", 0.3357, 0.5088, 0.6924], ["O", 0.8045, 0.6455, 0.962], ["O", 0.4897, 0.961, 0.7986], ["Al", 0.2088, 0.0637, 0.869], ["O", 0.8313, 0.7082, 0.8426], ["O", 0.6903, 0.6393, 0.8967], ["O", 0.9019, 0.2846, 0.8656], ["O", 0.9941, 0.5033, 0.6422], ["Mg", 0.1631, 0.4922, 0.667], ["O", 0.6275, 0.827, 0.7965], ["O", 0.338, 0.1531, 0.9609], ["Al", 0.82, 0.5059, 0.7748], ["Mg", 0.2465, 0.1717, 0.7459], ["Mg", 0.051, 0.3859, 0.9378], ["Mg", 0.9912, 0.984, 0.7174], ["Mg", 0.8736, 0.9031, 0.8446], ["O", 0.6869, 0.6766, 0.6877], ["O", 0.641, 0.1701, 0.693], ["Mg", 0.4997, 0.6619, 0.6658], ["Mg", 0.84, 0.4939, 0.9492], ["Mg", 0.5021, 0.5212, 0.7663], ["O", 0.5138, 0.357, 0.6877], ["O", 0.1343, 0.9648, 0.7435], ["O", 0.8864, 0.4907, 0.8096], ["O", 0.4789, 0.4782, 0.9612], ["O", 0.3282, 0.1546, 0.6417], ["O", 0.1622, 0.3313, 0.9634], ["O", 0.3038, 0.6475, 0.7968], ["O", 0.1853, 0.1636, 0.7882], ["O", 0.1504, 0.3278, 0.6427], ["O", 0.7265, 0.6106, 0.7724], ["Al", 0.6598, 0.5071, 0.6658], ["O", 0.4216, 0.458, 0.807], ["Al", 0.6876, 0.1768, 0.9406], ["Mg", 0.9852, 0.5008, 0.7149], ["O", 0.3179, 0.7981, 0.7461], ["Al", 0.3786, 0.0625, 0.9306], ["Al", 0.4755, 0.8148, 0.7716], ["O", 0.1762, 0.1808, 0.7012], ["Mg", 0.3315, 0.8311, 0.6645], ["O", 0.8107, 0.5049, 0.6943], ["Al", 0.8334, 0.8368, 0.6655], ["Mg", 0.3355, 0.9537, 0.8246], ["Mg", 0.6693, 0.0023, 0.6659], ["Al", 0.7808, 0.5908, 0.872], ["O", 0.4747, 0.6858, 0.9127], ["Mg", 0.7878, 0.2966, 0.8303], ["O", 0.709, 0.3316, 0.758], ["O", 0.1477, 0.815, 0.9653], ["Mg", 0.9967, 0.1525, 0.8047], ["O", 0.9146, 0.9344, 0.8014], ["Mg", 0.0009, 0.6716, 0.6649], ["Mg", 0.5795, 0.7214, 0.8753], ["O", 0.66, 0.8253, 0.9631], ["Mg", 0.4885, 0.1679, 0.6657], ["Mg", 0.5204, 0.2141, 0.8733], ["Mg", 0.8301, 0.0035, 0.9472], ["Al", 0.3535, 0.3569, 0.7012], ["Mg", 0.5092, 0.8525, 0.9385], ["O", 0.5546, 0.1611, 0.9132], ["Mg", 0.1749, 0.006, 0.6668], ["Mg", 0.4935, 0.9881, 0.7148], ["O", 0.3131, 0.8722, 0.9215], ["O", 0.8256, 0.851, 0.7429], ["Mg", 0.0015, 0.1858, 0.6715], ["O", 0.6788, 0.3177, 0.9643], ["O", 0.8011, 0.1439, 0.8049], ["O", 0.0497, 0.0717, 0.8613], ["O", 0.5242, 0.5164, 0.6415], ["O", 0.8275, 0.6683, 0.6423], ["Al", 0.3052, 0.5607, 0.8981], ["Mg", 0.6636, 0.8495, 0.7209], ["Al", 0.2961, 0.2782, 0.8167], ["O", 0.5012, 0.0004, 0.6418], ["O", 0.1672, 0.3377, 0.8287], ["O", 0.8345, 0.1783, 0.9646], ["Al", 0.2037, 0.7098, 0.9466]]}, "definitions": "The barrier for holes is the channel's valence edge less the insulator's, and that for electrons is the insulator's conduction edge less the channel's. By our own rule, the glass's valence edge passes over one filled level for every 20 anions, which in oxides usually puts it 0.2 to 0.7 eV under the highest, and with nitrogen can put it further. Its conduction edge passes over up to as many empty levels that are spread over fewer than ten atoms.", "run_times": ["r²SCAN and HSE06 on the channel's crystal (8 atoms): 8 s on 16 vCPUs (Intel Xeon).", "melt, quench and vibrations of the glass with PET-MAD, 6 runs (129 atoms): 3,215 to 3,412 s each on 4 vCPUs (AMD EPYC).", "r²SCAN relaxation of the glass in the DFT code, 6 runs (129 atoms): 93 to 545 s each on 16 vCPUs (AMD EPYC, Intel Xeon).", "levels of the glass in the DFT code, once with HSE06 and twice with dielectric-dependent PBE0, 6 runs (129 atoms): 276 to 616 s each on 16 vCPUs (AMD EPYC, Intel Xeon).", "melt and quench of the insulator on the channel with PET-MAD, 10 runs (296 atoms): 680 to 1,750 s each on 16 vCPUs (AMD EPYC, Intel Xeon).", "r²SCAN relaxation of the stack in the DFT code, 10 runs (392 atoms): 143 to 506 s each on 16 vCPUs (AMD EPYC, Intel Xeon)."]}